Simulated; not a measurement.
{"material": "amorphous Zr₅₀Nb₃₀La₂₀ oxide", "nominal_atomic_percent": {"La": 6.56, "Nb": 9.84, "O": 67.21, "Zr": 16.39}, "how_its_cells_were_made": "The learned potential PET-MAD-S 1.6 cooled 6 melts of about 98 atoms (starting temperature 3800 to 4400 K) at 83 to 97 K/ps, with its pressure corrected to DFT's, to 45% of their starting temperature, and then to 300 K in a few ps. VASP, in r²SCAN+rVV10 without spin, then relaxed each glass's atoms and volume at 0 K. Springs kept the hot anions from pairing. So fast a quench leaves more disorder than a real glass has, and the composition may really crystallise or unmix.", "cell": "Number 5 of 6. One cell's values scatter about the glass's.", "atoms_in_the_cell": {"La": 6, "Nb": 10, "O": 66, "Zr": 16}, "structure": {"method": "A learned potential's quench, last relaxed in r²SCAN+rVV10 by our DFT code.", "cubic_cell_side_angstrom": 10.885, "positions_angstrom": {"La": [[7.31, 2.46, 2.91], [7.11, 6.52, 1.95], [9.45, 10.37, 7.0], [4.19, 7.96, 10.0], [5.07, 3.6, 7.97], [3.58, 1.33, 3.16]], "Nb": [[4.35, 4.2, 0.51], [4.87, 4.81, 4.11], [1.36, 4.08, 4.25], [1.64, 9.55, 0.87], [10.79, 6.84, 0.45], [1.52, 1.19, 6.67], [6.51, 8.94, 7.59], [10.59, 2.77, 9.06], [0.08, 6.57, 6.02], [5.71, 9.7, 1.78]], "O": [[10.15, 1.84, 7.43], [10.21, 4.66, 5.47], [10.06, 0.91, 1.52], [4.26, 9.7, 3.1], [10.71, 8.38, 6.8], [3.07, 3.96, 3.57], [3.09, 3.61, 9.79], [1.83, 5.54, 5.46], [7.77, 5.51, 10.73], [3.12, 8.48, 5.37], [3.67, 2.5, 1.11], [1.1, 2.86, 5.71], [5.67, 4.32, 10.1], [0.88, 7.56, 4.51], [5.0, 9.87, 8.52], [0.75, 4.18, 8.44], [5.73, 8.01, 0.89], [9.41, 6.96, 1.76], [1.06, 7.5, 1.96], [5.52, 4.61, 2.01], [10.58, 9.23, 0.81], [0.43, 5.09, 0.18], [1.28, 9.79, 3.06], [7.8, 8.87, 6.18], [8.21, 0.84, 5.29], [9.3, 6.94, 4.63], [3.94, 6.47, 3.54], [9.37, 6.28, 7.16], [3.16, 8.54, 1.25], [5.29, 2.95, 4.08], [2.19, 0.43, 1.24], [9.7, 2.35, 3.56], [2.94, 8.37, 7.99], [6.8, 2.32, 8.8], [6.6, 2.0, 0.54], [7.04, 5.24, 7.47], [4.83, 10.66, 0.4], [3.21, 0.92, 5.88], [9.4, 9.85, 3.76], [0.74, 2.44, 10.74], [3.37, 5.74, 0.33], [0.32, 4.63, 2.84], [8.79, 3.56, 1.34], [4.34, 1.44, 9.16], [1.56, 7.44, 10.2], [5.12, 7.78, 6.89], [9.94, 7.25, 9.69], [9.16, 1.7, 10.05], [7.86, 3.51, 5.35], [7.42, 10.27, 0.41], [0.09, 0.62, 5.39], [1.26, 2.13, 3.1], [7.0, 8.73, 3.04], [1.59, 1.73, 8.48], [10.33, 10.01, 9.14], [1.58, 10.27, 7.22], [9.18, 4.07, 9.08], [6.3, 0.38, 3.02], [7.5, 10.42, 8.49], [6.64, 5.64, 4.21], [1.3, 6.57, 7.63], [5.62, 10.21, 5.91], [6.93, 7.7, 8.93], [4.45, 5.0, 5.94], [3.72, 5.83, 8.46], [2.08, 10.06, 9.97]], "Zr": [[6.14, 0.62, 9.78], [7.66, 3.37, 10.41], [10.83, 0.41, 3.34], [10.27, 8.09, 3.28], [1.99, 5.32, 9.46], [2.79, 8.09, 3.36], [9.3, 10.68, 10.8], [3.34, 6.7, 6.65], [7.18, 10.13, 4.56], [10.68, 3.04, 1.63], [8.27, 6.14, 8.9], [8.09, 5.45, 5.72], [3.76, 9.83, 6.72], [9.58, 2.58, 5.54], [0.92, 8.62, 8.53], [2.71, 1.48, 10.33]]}}, "density": {"method": "The volume that VASP's r²SCAN+rVV10 gave after the learned potential's quench.", "known_error": "It was 4% from the measured density (root mean square) in 45 oxide glasses and dense films.", "g_per_cm3": 5.51}, "thermal_conductivity": {"method": "Calculated by the harmonic theory of Allen and Feldman, in r²SCAN+rVV10 without spin, by our plane-wave PAW DFT code. That relaxed the cell's atoms again at its volume, to 0.003 eV/Å, and found its force constants by perturbation theory, at 500 eV and Γ. They were interpolated to 4×4×4 wavevectors, with the long-ranged forces of the Born charges. A mode's diffusivity sums its couplings to the others by the heat flux, and we gave that sum's delta function a Gaussian's standard deviation of 1.1 meV, which is four spacings of the lower half of the modes. The modes have Bose–Einstein statistics, and the structure is frozen at every temperature. Anharmonicity, the long free paths of sound waves, any electrons' heat and a film's interfaces are left out.", "known_error": "It usually reads low, and it failed its check on films. For about 55 bulk oxide glasses at room temperature, it gave a median 0.8 of the measured value, and 0.65 to 1.1 for eight in ten. About a quarter of those were measured as diffusivities, which we multiplied by our own heat capacities. For 19 oxide and nitride films the median was 0.8 too, but that range was 0.5 to 1.6, and it predicted the changes between one laboratory's films no better than assuming none. In–Zn and In–Ga–Zn oxides read 0.45 to 0.75, and no oxide of Hf or Zr could be checked. Other temperatures are nearly unchecked, and the cold values can be much lower still, as Si₃N₄'s was at 100 K.", "at_300_k_w_per_m_k": 0.91, "along_x_y_and_z_at_300_k_w_per_m_k": [0.94, 0.874, 0.917], "by_temperature_w_per_m_k": {"100 K": 0.444, "150 K": 0.625, "200 K": 0.754, "250 K": 0.846, "300 K": 0.91, "400 K": 0.99, "500 K": 1.03, "600 K": 1.06}}, "dielectric_response": {"method": "Perturbation theory in r²SCAN+rVV10 by our DFT code, on a shifted 2×2×2 mesh, with the ions' part from the harmonic modes at Γ. One soft mode can dominate that part in a cell.", "known_error": "These weren't themselves checked against measurements. In 356 oxide cells both constants were a median 2% above those of a method in VASP, whose static constant erred by about 25% against measured oxides. That one was 1.6 to 1.8 times too high for five of nine films with much La or Zr, and only 0.4 to 0.6 of the four highest measured constants, those of Nb₂O₅, SrTa₂O₆, LaLuO₃ and a bismuth borate.", "electronic_dielectric_constant": 4.76, "static_dielectric_constant": 28.0, "mean_born_charges_e": {"La": 4.43, "Nb": 6.0, "O": -2.59, "Zr": 5.28}}, "run_times": ["r²SCAN+rVV10 relaxation, perturbation theory with a field and Allen–Feldman sums in our DFT code (98 atoms): 545 s on 16 vCPUs (AMD EPYC)."]}